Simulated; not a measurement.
{"formula": "Rb5Cd2Tl11", "space_group": "Amm2", "property": "relaxed structure and formation energy", "method": {"name": "r²SCAN", "program": "our DFT code", "known_error": "On alloys and other crystals with few anions or none in our tests, it missed measured formation enthalpies by 0.05 eV per atom and volumes by 1.5% on average. Its competing phases and elements may have used any of our builds. Put on one zero, their energies agreed within 0.13 meV per atom in nine of ten, but about one magnetic run in fifty ended in another state."}, "notes": ["A learned potential took the relaxation's first steps, and DFT finished it. No distortion of lower symmetry was looked for, except any that an order of spins or orbitals brings, so the crystal may be unstable against one.", "The values with spin–orbit coupling rest on a further run, with no atom moved. All the others leave it out. In our tests on six compounds, our DFT code and VASP differed by 0.01 eV per atom on average in the coupling's effect on the formation energy.", "The hull is built from a list of measured and predicted phases of these elements, in the same method. Most of those were relaxed by a learned potential and then loosely by DFT, which in a few left the potential's cell as it was.", "Without spin–orbit coupling, which lowers free atoms of Tl, Pb, Bi and Po, the cohesive energy is too high.", "The states at the Fermi level are averaged over about 0.1 eV.", "A label such as Rb1 counts that element's sites, in the structure's order.", "The formation energy is relative to bcc Rb, hcp Cd and hcp Tl.", "Our list of phases has no other structure of this formula, so none was compared."], "structure": {"cell": {"a": 5.694, "b": 17.78, "c": 13.07}, "sites": [["Rb", "2a", 0, 0, 0], ["Rb", "4d", 0, 0.1918, 0.2167], ["Rb", "4e", 0.5, 0.1904, 0.9267], ["Cd", "4c", 0.2504, 0, 0.5694], ["Tl", "2a", 0, 0, 0.3447], ["Tl", "2b", 0.5, 0, 0.194], ["Tl", "2b", 0.5, 0, 0.7983], ["Tl", "4d", 0, 0.0984, 0.747], ["Tl", "4d", 0, 0.1603, 0.4993], ["Tl", "4e", 0.5, 0.1026, 0.3882], ["Tl", "4e", 0.5, 0.1582, 0.6381]], "relaxed_in": "r²SCAN", "before_relaxation": {"source": "a calculated one from the Materials Project", "space_group": "Amm2", "cell": {"a": 5.63, "b": 17.903, "c": 13.132}, "sites": [["Rb", "2a", 0, 0, 0], ["Rb", "4d", 0, 0.1927, 0.2169], ["Rb", "4e", 0.5, 0.1901, 0.9297], ["Cd", "4c", 0.2505, 0, 0.5691], ["Tl", "2a", 0, 0, 0.3444], ["Tl", "2b", 0.5, 0, 0.1918], ["Tl", "2b", 0.5, 0, 0.7993], ["Tl", "4d", 0, 0.0987, 0.7469], ["Tl", "4d", 0, 0.16, 0.4996], ["Tl", "4e", 0.5, 0.103, 0.3858], ["Tl", "4e", 0.5, 0.1584, 0.6398]]}}, "values": {"formation_energy_eV_per_atom": -0.16, "energy_above_hull_meV_per_atom": 0, "cohesive_energy_eV_per_atom": 1.76, "band_gap_eV": 0.0, "states_at_fermi_level_per_eV_per_atom": 0.25, "unenhanced_sommerfeld_coefficient_mJ_per_K2_per_mol_of_atoms": 0.58, "density_g_per_cm3": 7.28, "volume_Å3_per_atom": 36.76, "magnetic_order": "none", "formation_energy_with_spin_orbit_eV_per_atom": -0.186, "band_gap_with_spin_orbit_eV": 0.0, "states_at_fermi_level_with_spin_orbit_per_eV_per_atom": 0.23, "dimensions_of_bonding": 3, "is_polar": true, "nearest_neighbours_Å": {"Cd–Cd": 2.84, "Tl–Tl": 3.13, "Cd–Tl": 3.24, "Rb–Tl": 3.71}, "neighbours": {"Rb1": "6 Tl (2 at 3.74, 2 at 3.81 and 2 at 3.88 Å) and 6 Rb (2 at 4.43 and 4 at 4.53 Å) [1 more Tl at 4.51 Å]", "Rb2": "10 Tl at 3.74 to 4.45 Å and 5 Rb (1 at 4.43, 2 at 4.48 and 2 at 4.74 Å)", "Rb3": "8 Tl at 3.71 to 4.04 Å and 6 Rb (2 at 4.48, 2 at 4.53 and 2 at 4.74 Å)", "Cd": "2 Cd at 2.84 and 2.85 Å (180° apart) and 10 Tl at 3.24 to 3.32 Å [icosahedron]", "Tl1": "2 Cd at 3.26 Å, 8 Tl (4 at 3.43, 2 at 3.46 and 2 at 3.49 Å) and 2 Rb at 3.80 Å", "Tl2": "4 Tl (2 at 3.13 and 2 at 3.46 Å) and 6 Rb (2 at 3.81 and 4 at 4.45 Å)", "Tl3, Tl4, Tl5 and Tl7": "2 Cd at 3.24 to 3.32 Å, 6 Tl at 3.36 to 3.51 Å and 4 Rb at 3.74 to 4.04 Å [distorted icosahedron]", "Tl6": "7 Tl at 3.13 to 3.65 Å, 2 Cd at 3.31 Å and 3 Rb (1 at 3.71 and 2 at 3.96 Å) [distorted icosahedron]"}, "lowest_mixture_of_other_formulas": [{"formula": "RbTl3", "space_group": "Cmcm", "share_of_atoms": 0.524, "formation_energy_eV_per_atom": -0.129, "structure_is_from": "OQMD"}, {"formula": "Rb14Cd9Tl21", "space_group": "P-62m", "share_of_atoms": 0.457, "formation_energy_eV_per_atom": -0.172, "structure_is_by_analogy": true}, {"formula": "RbCd13", "space_group": "Fm-3c", "share_of_atoms": 0.019, "formation_energy_eV_per_atom": -0.089, "structure_is_from": "the Materials Project"}], "energy_above_that_mixture_meV_per_atom": -12}, "notes_on_the_results": {"notes": ["The relaxed crystal is itself among the listed phases, one from the Materials Project, and the Materials Project or the COD lists a sample in its space group.", "No moments survive from a start with parallel spins.", "It has no gap, as the valence and conduction bands overlap, by at least 0.32 eV.", "With spin–orbit coupling it has no gap, as the valence and conduction bands overlap by at least 0.11 eV. Without it there is none, as they overlap by at least 0.32 eV. The two overlaps come from different k-points, so a change in them needn't all be the coupling's."]}, "run_times": {"relaxation_and_ground_state": ["Our DFT code, r²SCAN single point, 2 runs (18 atoms): 26 s (54 k-points, light settings) and 34 s (16 k-points, spin-polarised) on 4 vCPUs (AMD EPYC).", "Our DFT code, r²SCAN single point (18 atoms, 54 k-points, spin-polarised, light settings): 20 s on 16 vCPUs (AMD EPYC).", "Our DFT code, r²SCAN relaxation, 2 runs (18 atoms): 35 s (72 k-points, 6 steps) and 43 s (144 k-points, 5 steps) on 16 vCPUs (AMD EPYC).", "Our DFT code, r²SCAN single point with band energies, 3 runs (18 atoms, 72 k-points): from 27 s (bands at 25 k-points) to 43 s (bands at 85 k-points) on 16 vCPUs (AMD EPYC), summing to 1.7 min.", "Our DFT code, r²SCAN single point with density of states (18 atoms, 45 k-points, 360-point k-mesh for the density of states): 31 s on 16 vCPUs (AMD EPYC).", "Our DFT code, r²SCAN+SOC single point with density of states (18 atoms, 45 k-points, 360-point k-mesh for the density of states): 2.0 min on 16 vCPUs (AMD EPYC).", "Our DFT code, r²SCAN+SOC single point with band energies (18 atoms, 45 k-points, bands at 14 k-points): 49 s on 16 vCPUs (AMD EPYC).", "Together these used 1.8 vCPU-hours."]}}